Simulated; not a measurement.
{"formula": "InSe3", "space_group": "P1", "property": "electric field gradients and quadrupole couplings", "method": {"name": "r²SCAN+rVV10", "program": "dft", "known_error": "In our tests on 74 crystals, 83 quadrupole couplings of various elements lay typically 10% from the measured ones, and within 25% four times in five, though small ones can be far off."}, "notes": ["The gradients are for atoms at rest. Vzz is the tensor's principal value of largest size. A coupling is the size of eQVzz/h, for the isotope's tabulated quadrupole moment Q (Stone, IAEA, INDC(NDS)-0833, 2021). A site's number counts its element's sites in the structure's order.", "Spin–orbit coupling is left out, which can move the gradients at and beside In. In our tests it moved some heavy elements' by next to nothing, and Bi's in Bi₂Se₃ by over half.", "The remaining notes are on the crystal's structure and ground state.", "The gap in r²SCAN+rVV10 is typically 20 to 30% too narrow, by our tests."], "caution": "Some of these results are doubtful; see the notes after them.", "values": {"sites": {"In1": {"Vzz_1e21_V_per_m2": -9.9, "asymmetry": 0.46, "Vzz_axis": "at 38° to its shortest bond (to Se)", "isotope": "115In", "quadrupole_coupling_size_MHz": 185, "highest_NQR_line_MHz": 30.3}, "In2": {"Vzz_1e21_V_per_m2": -17.4, "asymmetry": 0.58, "Vzz_axis": "at 21° to its shortest bond (to Se)", "isotope": "115In", "quadrupole_coupling_size_MHz": 325, "highest_NQR_line_MHz": 52.6}, "Se1": {"Vzz_1e21_V_per_m2": -26.8, "asymmetry": 0.37}, "Se2": {"Vzz_1e21_V_per_m2": 38.4, "asymmetry": 0.53}, "Se3": {"Vzz_1e21_V_per_m2": -47.9, "asymmetry": 0.96}, "Se4": {"Vzz_1e21_V_per_m2": 45.0, "asymmetry": 0.32}, "Se5": {"Vzz_1e21_V_per_m2": -54.5, "asymmetry": 0.42}, "Se6": {"Vzz_1e21_V_per_m2": 44.2, "asymmetry": 0.91}}}, "structure": {"cell": {"a": 5.787, "b": 5.901, "c": 7.24, "alpha": 90.81, "beta": 93.73, "gamma": 104.61}, "sites": [["In", "1a", 0, 0, 0], ["In", "1a", 0.3507, 0.5969, 0.7395], ["Se", "1a", 0.0076, 0.5737, 0.946], ["Se", "1a", 0.4418, 0.2486, 0.9502], ["Se", "1a", 0.4413, 0.521, 0.4055], ["Se", "1a", 0.6388, 0.0351, 0.7521], ["Se", "1a", 0.8409, 0.7524, 0.4572], ["Se", "1a", 0.8791, 0.1167, 0.316]], "relaxed_in": "r²SCAN+rVV10", "starting_structure": "a calculated one from the Alexandria database"}, "ground_state": {"method": "r²SCAN+rVV10", "program": "dft", "energy_above_hull_meV_per_atom": 118, "magnetic_order": "none"}, "notes_on_the_results": {"notes": ["By Löwdin's projections, In1's p orbital along the axis of Vzz holds 0.56 electrons, and the two across it 0.50 each on average; In2's p orbital along the axis of Vzz holds 0.57 electrons, and the two across it 0.48 each on average. These counts move charge from anions to cations, so they compare only between sites with like neighbours, and to about 0.03 electron. In our tests an imbalance of under 0.2 electron followed the gradient poorly.", "Where the asymmetry is near 1, Vzz's sign and axis say little.", "The remaining notes are on the crystal's structure and ground state.", "Another structure of this formula, one from Alexandria in space group P1 too but with its atoms arranged differently, lies 56 meV per atom below the crystal."]}, "run_times": {"this_property": ["r²SCAN+rVV10 single point with electric field gradients (8 atoms, 180 k-points): 16 s on 16 vCPUs (AMD EPYC).", "r²SCAN+rVV10 single point (8 atoms, 180 k-points): 24 s on 16 vCPUs (AMD EPYC).", "Together these used 11 vCPU-minutes."]}}